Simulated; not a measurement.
{"material": "Pm-3m VIr₃(111) on Fd-3m SrPd₂(111)", "family": "joints between two conductors", "design": {"substrate": "SrPd2", "film": "VIr3", "fit": 1}, "method": "One abrupt interface between two stoichiometric slabs in vacuum, at 0 K, with the film strained to the substrate. Indices are on the axes of each space group's standard setting. Each crystal was relaxed beforehand in r²SCAN+rVV10 in VASP. The learned potential PET-MAD ranked its faces and endings, and with D3 chose the arrangement, and but for magnetic metals and some other magnets set the film's thinning and inner displacements and each slab's far face, which DFT holds as they are. r²SCAN+rVV10 in our DFT code (PAW, 480 eV, dipole correction) relaxed up to 6 Å on each side of the interface, and the same atoms of each slab alone, for up to three pairs of endings. The values are those of the pair with the highest work of separation less the cost of its two cuts, which is the potential's less what the bare slabs gain in DFT.", "check_against_measurements": {"summary": "The works were compared with published values for 30 pairs. The 6 pairs of solid elements, whose values rest on estimated surface energies, were 0.27 J/m² off (root mean square), but the 24 of a metal on a carbide, nitride or boride, mostly measured as liquid drops and then raised by 28% (the median by which the solid metals' calculated surface energies exceed their liquids' measured surface tensions), were 1.3 J/m² too high on average, and their differences hardly beat predicting none (1.15 against 1.26 J/m²). The work functions of 41 faces, nearly all of elements, were 0.31 eV off, and 0.11 eV too low on average. Works between other compounds, and the distance, are unchecked. About a fifth of the library was added after this comparison: most of its magnets, ordered alloys and semimetals, every crystal of over 24 atoms, and those with Pr, Nd or a noble gas.", "properties": {"work of separation": {"bar": "missed, with an error in a change of 1.18 J/m², against a bar of 0.45 and 1.44 for predicting no change", "least_change_taken_as_resolved": "1.45 J/m²"}, "contact potential": {"bar": "missed, with an error in a change of 0.41 eV, against a bar of 0.30 and 0.82 for predicting no change", "least_change_taken_as_resolved": "0.45 eV"}}}, "warnings": ["Nothing tests how far the two crystals would react in time, or whether this interface could be grown. Other faces, endings or oxygen contents can give very different values."], "substrate": {"formula": "SrPd2", "space_group": "Fd-3m", "lattice_lengths_A": [7.834, 7.834, 7.834], "face": "(111)", "cells_in_the_ending": 1, "outer_planes_before_relaxing": "Pd, Sr at 0.6 Å, Pd₃ at 2.3 Å", "on_the_relaxed_bare_face": "each element's outermost atom lies at a depth of 0.0 Å for Pd and 0.3 Å for Sr", "bare_work_function_eV": 2.9}, "film": {"formula": "VIr3", "space_group": "Pm-3m", "lattice_lengths_A": [3.8, 3.8, 3.8], "face": "(111)", "cells_in_the_ending": 1, "outer_planes_before_relaxing": "VIr₃, VIr₃ at 2.2 Å", "on_the_relaxed_bare_face": "each element's outermost atom lies at a depth of 0.0 Å for Ir and 0.1 Å for V", "note": "The lattice lengths are the unstrained crystal's, and the bare levels the strained film's.", "bare_work_function_eV": 5.38}, "fit": "1 cell of VIr₃(111) on 1 of SrPd₂(111), with [01-1] along [10-1], in 26.6 Å² and 42 atoms; the film is strained by +3.1% and +3.1% in the plane and −1.1% along its normal", "values": {"work_of_separation_J_per_m2": 2.96, "shortest_distance_across_A": 2.73, "contact_potential_eV": 2.48}, "standard_errors": {}, "definitions": {"work_of_separation_J_per_m2": "The energy to part the interface into two relaxed slabs, with the film still strained.", "shortest_distance_across_A": "The shortest distance between an atom of the substrate and one of the film.", "contact_potential_eV": "The film's work function less the substrate's, on the bare faces that join."}, "search": ["the learned potential PET-MAD, with D3's dispersion, relaxed 32 placings of 2 pairs of endings, and has a work of separation of 2.95 J/m² for this one", "SrPd₂ ends, before relaxing and in one cell of its face, in Pd, Sr at 0.6 Å, Pd₃ at 2.3 Å", "VIr₃ ends, before relaxing and in one cell of its face, in VIr₃, VIr₃ at 2.2 Å"], "other_endings": ["in the same DFT with SrPd₂ ending in Sr, Pd₃ at 1.7 Å, which ranks 1.27 J/m² behind: contact potential +3.30 eV and work of separation 1.69 J/m², with a bare work function of 2.08 eV for SrPd₂ and Ir–Sr nearest across (its joined cell's furthest atom, of V, moved 0.13 Å)"], "bonding": "shortest distance across 2.73 Å (Ir–Pd, the film's atom first); contacts within 1.17 times their covalent radii and 0.7 Å of both atoms' shortest: Ir–Pd 11.3 per nm² at 2.73 Å, Ir–Sr 11.3 per nm² at 3.11–3.12 Å", "structure": {"cell_A": [[5.539, 0.0, 0.0], [-2.77, 4.797, 0.0], [0.0, 0.0, 40.32]], "symbols": "Sr Pd Pd Pd Sr Pd Sr Pd Pd Pd Sr Pd Sr Pd Pd Pd Sr Pd V Ir Ir Ir V Ir Ir Ir V Ir Ir Ir V Ir Ir Ir V Ir Ir Ir V Ir Ir Ir", "substrate_atoms": 18, "positions_from_the_learned_potential_A": [[0.0, 3.2, 7.3], [4.16, 0.8, 8.91], [1.37, 0.79, 8.92], [2.77, 3.21, 8.91], [-0.0, 3.2, 10.64], [2.77, 1.6, 11.16], [2.77, 4.8, 11.73], [1.38, 2.4, 13.41], [-1.38, 2.4, 13.41], [2.77, 0.0, 13.41], [5.54, 0.0, 15.12], [0.0, 3.2, 15.65], [2.77, 1.59, 16.26], [-1.38, 3.99, 17.87], [1.38, 3.99, 17.88], [0.0, 1.6, 17.87], [2.77, 1.59, 19.66], [-2.76, 4.79, 20.06], [2.79, 1.59, 32.94], [0.02, 1.53, 33.02], [1.45, 4.01, 33.02], [-1.42, 4.01, 33.02], [2.78, 4.78, 31.0], [0.01, 4.78, 30.92], [-1.37, 2.39, 30.92], [1.4, 2.39, 30.92], [0.02, 3.19, 28.68], [2.78, 3.18, 28.74], [1.41, 0.79, 28.74], [4.16, 0.8, 28.74], [2.78, 1.58, 26.66], [0.02, 1.6, 26.58], [1.4, 3.99, 26.57], [-1.37, 3.99, 26.57], [-2.76, 4.79, 24.35], [0.02, 4.79, 24.39], [-1.37, 2.39, 24.4], [1.4, 2.4, 24.39], [-0.02, 3.19, 22.36], [2.8, 3.25, 22.27], [1.35, 0.76, 22.27], [4.22, 0.77, 22.27]], "relaxed_positions_A": [[0.0, 3.2, 7.3], [4.16, 0.8, 8.91], [1.37, 0.79, 8.92], [2.77, 3.21, 8.91], [-0.0, 3.2, 10.64], [2.77, 1.6, 11.16], [2.77, 4.8, 11.73], [1.38, 2.4, 13.41], [-1.38, 2.4, 13.41], [2.77, 0.0, 13.41], [5.54, -0.0, 15.13], [0.01, 3.2, 15.64], [2.78, 1.6, 16.28], [-1.37, 3.99, 17.88], [1.38, 3.99, 17.88], [0.01, 1.61, 17.88], [2.78, 1.59, 19.7], [-2.76, 4.79, 20.07], [2.78, 1.59, 32.96], [0.01, 1.54, 33.04], [1.44, 4.02, 33.04], [-1.42, 4.02, 33.04], [2.77, 4.78, 31.03], [0.01, 4.78, 30.94], [-1.37, 2.39, 30.94], [1.39, 2.4, 30.94], [0.02, 3.2, 28.7], [2.78, 3.19, 28.76], [1.4, 0.8, 28.76], [4.15, 0.8, 28.76], [2.77, 1.59, 26.67], [0.01, 1.6, 26.6], [1.39, 3.99, 26.6], [-1.38, 3.99, 26.6], [-2.76, 4.8, 24.39], [0.01, 4.77, 24.41], [-1.36, 2.4, 24.41], [1.38, 2.4, 24.41], [-0.0, 3.2, 22.38], [2.78, 3.27, 22.33], [1.33, 0.76, 22.33], [4.22, 0.76, 22.33]], "largest_force_eV_per_A": 0.023}, "run_times": ["structure search with the learned potential PET-MAD and D3 (42 atoms): 128 s on 16 vCPUs (AMD EPYC).", "r²SCAN+rVV10 relaxation of a slab in our DFT code, 3 runs (24 to 42 atoms): 57 to 176 s each on 16 vCPUs (AMD EPYC, Intel Xeon).", "r²SCAN+rVV10 single point of a slab in our DFT code, 3 runs (24 to 42 atoms): 27 to 146 s each on 16 vCPUs (AMD EPYC).", "r²SCAN+rVV10 relaxation of a slab in our DFT code, 2 runs (18 atoms): 51 to 54 s each on 16 vCPUs (AMD EPYC).", "r²SCAN+rVV10 single point of a slab in our DFT code, 2 runs (18 atoms): 57 to 98 s each on 16 vCPUs (AMD EPYC)."]}